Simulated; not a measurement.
{"formula": "Ba3Sr5Mo8O24", "space_group": "P222", "property": "refractive index and optical absorption", "method": {"name": "r²SCAN+U by independent particles, moved to HSE06's gap, without excitons, local fields, phonons or spin–orbit coupling", "program": "dft", "known_error": "We have no test on magnets, and in our tests on 54 other crystals with direct gaps over 1.2 eV, it missed the refractive index measured below the gap by 3% on average."}, "notes": ["In a magnet one shift for all transitions is crude, and those within an ion's own shell, which colour many such crystals, are missing.", "The onsets share the error of HSE06's gap. In our one test on a magnet of a 4d or 5d metal HSE06's gap was about 2 eV wider than the measured one, and in 44 magnetic insulators of 3d metals it missed by 0.7 eV on average.", "Coordinates of k are in the reciprocal axes of the conventional cell.", "The remaining notes are on the crystal's structure and ground state.", "The gap in r²SCAN+U may be too narrow, but a U on Mo or W can also open a gap in a crystal that is really a metal.", "r²SCAN+U can choose the wrong magnetic order, or give one to a crystal that really has none.", "With a U, an order of the d orbitals can distort a crystal far more than it really does."], "caution": "Some of these results are doubtful; see the notes after them.", "structure": {"cell": {"a": 7.925, "b": 8.153, "c": 8.157}, "sites": [["Ba", "1a", 0, 0, 0], ["Ba", "1b", 0.5, 0, 0], ["Ba", "1c", 0, 0.5, 0], ["Sr", "1d", 0, 0, 0.5], ["Sr", "1e", 0.5, 0.5, 0], ["Sr", "1f", 0.5, 0, 0.5], ["Sr", "1g", 0, 0.5, 0.5], ["Sr", "1h", 0.5, 0.5, 0.5], ["Mo", "4u", 0.251, 0.2513, 0.2529], ["Mo", "4u", 0.2507, 0.2512, 0.747], ["O", "4u", 0.0003, 0.2632, 0.7501], ["O", "4u", 0.2382, 0.0045, 0.7313], ["O", "4u", 0.2433, 0.2653, 0.496], ["O", "4u", 0.2577, 0.2449, 0.0052], ["O", "4u", 0.2686, 0.4953, 0.7575], ["O", "4u", 0.4998, 0.2376, 0.2622]], "relaxed_in": "r²SCAN+U (U = 2.7 eV on Mo)", "starting_structure": "a guess, made by putting other elements into another crystal's structure, and relaxing or resizing it with learned potentials"}, "values": {"refractive_index_at_long_wavelengths": 2.69, "electronic_permittivity": 7.38, "refractive_index_at_589_nm": 2.26, "refractive_index_at_589_nm_by_polarisation": {"along a": 1.36, "along b": 2.7, "along c": 2.72}, "birefringence_at_long_wavelengths": 0.823, "birefringence_at_589_nm": 1.353, "abbe_number": null, "onset_of_direct_absorption_at_1_per_μm_eV": 1.59, "onset_above_band_gap_eV": 0.55, "onset_of_direct_absorption_at_10_per_μm_eV": 1.65, "direct_absorption_at_589_nm_per_μm": 24, "efficiency_of_an_ideal_solar_cell_0.5_μm_thick_by_direct_absorption_percent": 19.2}, "ground_state": {"method": "r²SCAN+U", "program": "dft", "energy_above_hull_meV_per_atom": 7, "magnetic_order": "antiferromagnetic"}, "notes_on_the_results": {"notes": ["Every transition is moved up by 0.14 eV, which makes the least direct gap 1.05 eV, as in HSE06. That is also its band gap. The calculated cell is nearly 4 copies of a smaller one, whose bands it folds together, so the least direct gap here may be an indirect gap of that smaller cell.", "The transition across r²SCAN+U's least direct gap, at the zone-boundary point k = (0.5, 0, 0) in this cell's folded zone, is forbidden or nearly so: its Kane energy 2|p|²/m is under 0.01 eV. The first transition at that point whose mean Kane energy is 1 eV or more lies 0.60 eV higher.", "Direct absorption that is under 1 per μm, but can still matter in a thick piece, begins at the least direct gap of 1.05 eV.", "Some polarisation reaches 1 per μm at 1.57 eV, and at 1.99 eV all of them do, a spread of 0.42 eV. By axis, it is first reached at 1.57 eV along a, 1.98 eV along b and 1.99 eV along c.", "Up to 8 eV, the mean ε₂, smoothed by 0.1 eV, has 6 peaks, of which the lowest in energy and the most prominent are 13 at 1.8 eV, 4.6 at 2.9 eV, 3.7 at 3.6 eV and 5.7 at 7.9 eV.", "Light of 589 nm lies above the direct gap, so the index there is the real part of a complex one, which we haven't tested and which can change fast with the wavelength. The mean index doesn't rise from 656 nm to 486, where it is 2.59 and 2.11, so it has no Abbe number.", "The mean indices, the absorption, its onsets and the efficiency are from n and k averaged over the three principal polarisations, whose permittivities are the eigenvalues of the complex tensor. The electronic permittivity is the mean of those eigenvalues in the static limit, and so needn't be the mean index squared. At 589 nm the three polarisations have indices of 1.36, 2.70 and 2.72, and coefficients 4πk/λ of 70, 1.4 and 1.4 per μm. Where the polarisations differ much, a real film or powder can be far from their mean, depending on its grains' size and orientation. For the first polarisation, ε₁ is negative, and a flat face would reflect 67% of the light, so the coefficient says how fast light dies away inside the crystal, and not how much of a beam is absorbed. Strong transitions at lower photon energies push at least one polarisation's ε₁ near or below zero there. Local fields and those transitions' lifetimes would move and weaken that resonance, so the values at this wavelength are only rough.", "Sunlight (AM1.5G) offers 45.8 mA/cm² above the band gap of 1.05 eV, of which a film 500 nm thick on a mirror, with no reflection at its front, absorbs 28.1. With only the radiative loss of a perfect absorber with that gap, a film's efficiency would be 19.2%.", "HSE06 can hold up moments and open a false gap in a compound of a 4d or 5d metal that is really a metal, as many ruthenates and molybdates are.", "The remaining notes are on the crystal's structure and ground state.", "The crystal's structure is within 0.1 Å of space group Pmmm.", "The crystal's relaxation began in space group P4/mmm with 40 atoms in the primitive cell, and didn't keep that symmetry."]}, "run_times": {"this_property": ["HSE06 single point with band energies, 2 runs (40 atoms, 3×3×3 k-mesh, bands at 7 k-points, spin-polarised): 1.9 to 2.2 min each on 32 vCPUs (AMD EPYC).", "PBEsol+U single point, 2 runs (40 atoms, 8 k-points, spin-polarised): 26 to 63 s each on 4 vCPUs.", "PBEsol+U search for the lowest filling of the orbitals (40 atoms, 8 k-points, spin-polarised, light settings): 3.9 min on 4 vCPUs (AMD EPYC).", "r²SCAN+U single point with independent-particle optics (40 atoms, 96 k-points, 48-point k-mesh for the optics, 363 bands, k·p interpolation between the k-points, spin-polarised): 5.4 min on 16 vCPUs (AMD EPYC).", "r²SCAN+U single point with independent-particle optics (40 atoms, 96 k-points, 1 k-point for the optics, 131 empty bands, spin-polarised): 4.1 min on 16 vCPUs (AMD EPYC).", "Together these used 5.1 vCPU-hours."]}}